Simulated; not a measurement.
{"formula": "TaRh3Zn2", "space_group": "P4/mmm", "property": "optical response and colour of a metal", "method": {"name": "r²SCAN", "program": "dft", "known_error": "In our tests on 21 metals, its reflectance near 633 nm missed the measured one by 4 percentage points in the median, but by 19 to 28 in copper, TiN and AuAl₂, and in an earlier test by 38 in VN."}, "notes": ["The spectrum is that of independent particles, without local fields or spin–orbit coupling. The free electrons' damping isn't calculated, but taken as 0.1 eV. The transitions between bands are smeared by 0.1 eV, and their lifetimes, which would smooth peaks and dips, are left out.", "A reflectance is a flat surface's at normal incidence, and the colour is that of its mirror reflection in daylight. They and ε are means over polarisations. The film is free-standing and has that mean ε, and the sunlight is AM1.5G. The sphere is far smaller than the wavelength, and a value for a range is a mean over photon energy.", "The lowest plasmon is taken as the first energy at which ε₁ rises through zero with an ε₂ under 2, or under 5 if that zero is sharp. The strongest peak of energy loss can lie far higher. Over 8 eV ε₁ often grazes zero, so the plasmon can be many eV wide, and another zero could have counted. Its energy hasn't been tested against measurement."], "caution": "The crystal's structure or ground state is in some doubt; see the notes after the results.", "values": {"unscreened_plasma_energy_of_free_electrons_eV": 2.89, "least_unscreened_plasma_energy_over_polarisations_eV": 2.76, "polarisation_of_plasmon_and_onset": "none, as they are those of the mean ε", "lowest_plasmon_eV": 13.64, "interband_onset_eV": null, "reflectance_percent": {"450 nm": 47, "550 nm": 46, "633 nm": 49, "650 nm": 50}, "permittivity_at_633_nm": {"ε1": 3.1, "ε2": 18}, "interband_ε2": {"0.5 eV": 49, "0.75 eV": 50, "1 eV": 37, "1.25 eV": 34, "1.5 eV": 26, "2 eV": 17, "3 eV": 16, "5 eV": 12}, "colour_CIELAB": {"L*": 74, "a*": 1, "b*": 0, "C*": 1}, "sunlight_absorbed_by_an_opaque_piece_percent": 46, "daylight_through_a_10_nm_film_percent": 26, "width_of_hyperbolic_range_eV": 0.0, "absorption_of_a_small_sphere_in_water_um2_per_um3": {"400 to 700 nm": 12, "700 to 1350 nm": 4.9}, "mean_interband_ε2_from_800_to_2500_nm": 39}, "structure": {"cell": {"a": 3.136, "c": 8.734}, "sites": [["Ta", "1a", 0, 0, 0], ["Rh", "1d", 0.5, 0.5, 0.5], ["Rh", "2h", 0.5, 0.5, 0.1678], ["Zn", "2g", 0, 0, 0.3446]], "relaxed_in": "r²SCAN", "starting_structure": "a calculated one from the Alexandria database"}, "ground_state": {"method": "r²SCAN", "program": "dft", "energy_above_hull_meV_per_atom": 77, "magnetic_order": "none"}, "notes_on_the_results": {"notes": ["The free electrons' plasma energy is 2.89 eV (2.9 across c and 2.8 along c). The mean ε₁ first rises through zero at 0.40 eV, but with an ε₂ of 55 that is too damped to count as a plasmon. The lowest zero that is sharp, or has little loss, is the plasmon at 13.64 eV.", "The mean ε₂ of the transitions between bands is already over 1 at 0.3 eV, the lowest energy that is looked at, so no onset is given. A clear window, in which it stays under 1 just above the plasmon, is looked for only where the plasmon lies under 5 eV.", "The absorption of a small sphere of it in water has no strong, clear peak between 0.5 and 5 eV, but rises to 44 μm² per μm³ by 5 eV. The sphere's plasmon needs ε₁ near −3.5 and a small ε₂.", "From 0.88 eV to 1.39 eV, ε₁ is negative for one polarisation and positive for another, and that is the widest of several such stretches. But to count as hyperbolic it has to be larger in size than ε₂ in both, and no such range is 0.05 eV wide. Within that stretch it comes nearest at 1.00 eV, where ε is −5.8 + 43i across c and 22 + 27i along c.", "The remaining notes are on the crystal's structure and ground state.", "Another structure of this formula, one from Alexandria in space group Cmmm, lies 70 meV per atom below the crystal."]}, "run_times": {"this_property": ["r²SCAN single point with independent-particle optics (6 atoms, 726 k-points, 363-point k-mesh for the optics, 93 bands, k·p interpolation between the k-points): 66 s on 4 vCPUs (Intel Xeon)."]}}